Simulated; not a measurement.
{"formula": "TiNbSe4", "space_group": "C2/m", "property": "one free layer's structure and bands, and the energy to peel it off the crystal", "method": {"name": "r²SCAN+rVV10", "program": "dft", "known_error": "In our tests its exfoliation energies lay within the wide scatter of measurements for three crystals and 35% under the one measurement for a fourth, and of gapless layers only graphene has been compared, whose work function it put 0.3 eV too low."}, "notes": ["The layer's values leave out spin–orbit coupling.", "The shortest contact between the crystal's layers is Se–Se.", "The layer was relaxed with about 14 Å of vacuum between its images, keeping its symmetry, and wasn't tested for distortions or unstable vibrations. Its cell is converged to about 0.3% by its stress, with any steps made between relaxations in fixed cells.", "The space group and the ground state are the bulk crystal's, as are the sizes of the errors in the later notes, though their warnings about the method hold for the layer too."], "values": {"exfoliation_energy_meV_per_Å2": 23.2, "exfoliation_energy_meV_per_atom": 83, "layer_band_gap_eV": 0.0, "layer_states_at_fermi_level_per_eV_per_atom": 0.41, "layer_work_function_eV": 5.21, "layer_magnetic_order": "none", "layer_thickness_between_outermost_nuclei_Å": 3.21, "layer_strain_when_freed_percent": 0.0, "layer_spacing_in_the_crystal_Å": 6.18, "shortest_contact_between_layers_Å": 3.59}, "structure": {"free_layer": {"layer_group_in_its_standard_setting": "p2/m11", "cell": {"a": 3.51, "b": 6.097, "gamma": 90.0}, "columns": ["element", "x", "y", "height_Å"], "atoms": [["Ti", 0.0, 0.0, 0.0], ["Nb", 0.5, 0.5, 0.0], ["Se", 0.0, 0.6719, -1.604], ["Se", 0.5, 0.1627, -1.57], ["Se", 0.5, 0.8373, 1.57], ["Se", 0.0, 0.3281, 1.604]], "relaxed_in": "r²SCAN+rVV10"}, "bulk_crystal": {"cell": {"a": 13.8, "b": 3.51, "c": 6.097, "beta": 116.4}, "sites": [["Ti", "2a", 0, 0, 0], ["Nb", "2d", 0, 0.5, 0.5], ["Se", "4i", 0.1296, 0, 0.4584], ["Se", "4i", 0.3729, 0, 0.0352]], "relaxed_in": "r²SCAN+rVV10", "starting_structure": "a calculated one from the Alexandria database"}}, "ground_state": {"method": "r²SCAN+rVV10", "program": "dft", "energy_above_hull_meV_per_atom": 28, "magnetic_order": "none"}, "run_times": {"this_property": ["r²SCAN+rVV10 single point, 11 runs (6 atoms): from 18 s (144 k-points, spin-polarised, cell with vacuum) to 26 s (1,584 k-points) on 16 vCPUs (AMD EPYC), summing to 4.0 min.", "r²SCAN+rVV10 single point, 2 runs (6 atoms, 144 k-points, cell with vacuum): 20 to 23 s each on 4 vCPUs (AMD EPYC).", "r²SCAN+rVV10 relaxation in a fixed cell, 3 runs (6 atoms, 144 k-points, cell with vacuum, 4 steps): 9 to 11 s each on 16 vCPUs (AMD EPYC), summing to 31 s.", "r²SCAN+rVV10 single point with band energies (6 atoms, 144 k-points, bands at 182 k-points, cell with vacuum): 13 s on 16 vCPUs (AMD EPYC).", "Together these used 78 vCPU-minutes."]}}